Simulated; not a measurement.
{"conductor": "Mo (bcc)", "boundary": "Σ9 (114)[1-10] symmetric tilt boundary", "disorientation_deg": 38.9, "guest": "O", "series": ["The resistance that guests add to the Σ9 (114)[1-10] symmetric tilt boundary of Mo (bcc)", "The resistance that O adds to conductors' grain boundaries"], "method": "Landauer transmission at zero bias between two semi-infinite perfect crystals, from plane-wave PAW DFT in our DFT code, in r²SCAN, PBEsol and LAK (the meta-GGA of Lebeda, Aschebrock and Kümmel), all on one structure. The junction's potential comes from a slab of 67 atoms, with about 15 Å or more of each crystal, k-points that span 38 Å or more, a Gaussian smearing of 0.1 eV and no search for lower electronic states. Each crystal's potential comes from a bulk run of its own. The plane waves fade out smoothly around 540 eV in r²SCAN, 510 eV in PBEsol and 570 eV in LAK. The conductance per area, G, is averaged over the electrons' energies at 300 K, with the atoms at rest, and is summed over 1,182 inequivalent k-points in r²SCAN, which the program refined. With G₁ and G₂ the perfect crystals' ballistic conductances, the specific resistance is 1/G − (1/G₁ + 1/G₂)/2, a formula that takes the arriving electrons' directions to be randomised. 1 fΩ m² is 10⁻¹⁵ Ω m². Those sizes and methods are of the cell with 4.75 guests per nm². The clean boundary has the same cutoffs, in its own repeat.", "structure_found_by": "The clean boundary is flat, ordered and at 0 K. 4,079 trials on interatomic potentials, ranked by the learned potential PET-MAD, proposed its forms. r²SCAN relaxed the best in a periodic bicrystal, whose boundaries are about 14 Å apart, and this is the lowest that ended soundly, or the simplest that ties with it. It was then set between two perfect crystals at r²SCAN's lattice, which were held at the offset of that bicrystal's grains, and r²SCAN relaxed the 20 Å between them again, in a slab with about 7 Å or more of each. At 1.19 guests per nm², a learned potential proposed the guest's sites, r²SCAN relaxed 24 of them, and the lowest sound one was taken. Each denser cell starts from that site in a smaller repeat, with no new search, so it needn't be the lowest form at its coverage, and whether it would form wasn't calculated. Every cell was relaxed as a bicrystal with guests at one of its two boundaries, whose grains could part and slide, and then between perfect crystals as the clean one was. The guests are an ordered array, and not a random one. The dilute guest had no moment over 0.1 μB, so no cell has spin.", "tests": "On 15 ordered grain boundaries in 11 conductors, 25 Å of each crystal in the slab changed the resistance by at most 0.5%. Relaxing a region about 10 Å thicker around each of those boundaries changed its resistance by at most 2%. As a second code, SIESTA with TBtrans repeated 200 of our smaller ordered boundaries in PBEsol, on the same structures and by the same formula. Of those, 95 had a guest, and 183 were drawn at random. It gave no result on 2 more. Our DFT code's whole resistance differed from SIESTA's by a median 1.3%, and by at most 20%. In seven null tests, in which the guest was the host's own atom in a shaken supercell, the resistance came within 1.5% of the clean boundary's, and our margin for a real change is twice that. Without the refined run, what the guests add in the main method moved by a median 0.2% of the clean boundary's resistance, and by at most 3%, in 51 cells of 19 cases. A null test at copper's coherent twin was then 3.6% off, so without that run the margin is 7% at a boundary that reflects under a tenth.", "lab_check": "We found no usable measurement of what a known amount of an impurity adds to a boundary's resistance. On elemental metals' clean boundaries this method missed its lab check, as in earlier studies, since real polycrystals resisted up to several times as much.", "the_dilute_site": {"about": "In r²SCAN, PBEsol and RPBE, on r²SCAN's structures, scaled to each method's lattice, at a fixed length and at 0 K. A negative energy favours the boundary over the guest's lowest site in the bulk. In 20 tests, twice the area moved such an energy by about 0.04 eV on average (3 to 6% of the mean size), and by 0.2 eV at most. The lab check above isn't of these energies.", "sort": "an added atom", "distance_from_the_boundary's_plane_A": 1.14, "segregation_energy_eV": {"r²SCAN": -2.42, "PBEsol": -2.35, "RPBE": -2.2}}, "by_coverage": [{"guests_per_nm2": 1.19, "guests'_spacing_along_their_rows_and_between_those_A": [8.9, 9.4], "doubts": ["Some of these results are doubtful; see the notes after them."], "results": {"r²SCAN": {"specific_resistance_fOhm_m2": 0.975, "conductance_per_fOhm_m2": 0.5592, "perfect_crystal's_ballistic_conductance_per_fOhm_m2": 1.23, "percent_of_channels_reflected": 54.5, "program's_estimate_of_the_k_sum's_error_in_the_conductance_percent": 0.6}, "PBEsol": {"specific_resistance_fOhm_m2": 0.915, "conductance_per_fOhm_m2": 0.5874, "perfect_crystal's_ballistic_conductance_per_fOhm_m2": 1.27, "percent_of_channels_reflected": 53.7, "program's_estimate_of_the_k_sum's_error_in_the_conductance_percent": 0.6}, "LAK": {"specific_resistance_fOhm_m2": 1.05, "conductance_per_fOhm_m2": 0.528, "perfect_crystal's_ballistic_conductance_per_fOhm_m2": 1.18, "percent_of_channels_reflected": 55.4, "program's_estimate_of_the_k_sum's_error_in_the_conductance_percent": 0.8}}, "clean_boundary's_specific_resistance_fOhm_m2": {"r²SCAN": 0.891, "PBEsol": 0.839, "LAK": 0.959}, "added_resistance_fOhm_m2": {"r²SCAN": 0.084, "PBEsol": 0.075, "LAK": 0.091}, "added_as_percent_of_the_clean": {"r²SCAN": 9, "PBEsol": 9, "LAK": 10}, "agreement": "All 3 methods with a value have it raise the resistance, by 9% to 10%.", "in_r²SCAN": {"guest's_neighbours_within_1.25_times_its_shortest_bonds_A": {"Mo": [2.06, 2.08, 2.1, 2.14, 2.17]}, "widening_over_the_clean_boundary_A": 0.07, "grains'_slide_from_the_start_A": 0.04, "largest_change_in_a_distance_under_3.5_A_from_the_start_A": 0.07, "guest's_Bader_charge_e": -1.24}, "notes_on_the_results": {"doubts": ["In r²SCAN and PBEsol and LAK this cell or the clean one lacks the second, refined self-consistent run, so their difference is less sure."]}}, {"guests_per_nm2": 2.37, "guests'_spacing_along_their_rows_and_between_those_A": [5.2, 8.1], "doubts": ["Some of these results are doubtful; see the notes after them."], "results": {"r²SCAN": {"specific_resistance_fOhm_m2": 0.998, "conductance_per_fOhm_m2": 0.552, "perfect_crystal's_ballistic_conductance_per_fOhm_m2": 1.23, "percent_of_channels_reflected": 55.1, "program's_estimate_of_the_k_sum's_error_in_the_conductance_percent": 0.8}, "PBEsol": {"specific_resistance_fOhm_m2": 0.955, "conductance_per_fOhm_m2": 0.5733, "perfect_crystal's_ballistic_conductance_per_fOhm_m2": 1.27, "percent_of_channels_reflected": 54.7, "program's_estimate_of_the_k_sum's_error_in_the_conductance_percent": 0.8}, "LAK": {"specific_resistance_fOhm_m2": 1.06, "conductance_per_fOhm_m2": 0.5261, "perfect_crystal's_ballistic_conductance_per_fOhm_m2": 1.18, "percent_of_channels_reflected": 55.6, "program's_estimate_of_the_k_sum's_error_in_the_conductance_percent": 0.8}}, "clean_boundary's_specific_resistance_fOhm_m2": {"r²SCAN": 0.891, "PBEsol": 0.839, "LAK": 0.959}, "added_resistance_fOhm_m2": {"r²SCAN": 0.107, "PBEsol": 0.115, "LAK": 0.097}, "added_as_percent_of_the_clean": {"r²SCAN": 12, "PBEsol": 14, "LAK": 10}, "agreement": "All 3 methods with a value have it raise the resistance, by 10% to 14%.", "in_r²SCAN": {"guest's_neighbours_within_1.25_times_its_shortest_bonds_A": {"Mo": [2.06, 2.08, 2.11, 2.14, 2.15]}, "widening_over_the_clean_boundary_A": 0.15, "grains'_slide_from_the_start_A": 0.04, "largest_change_in_a_distance_under_3.5_A_from_the_start_A": 0.55, "guest's_Bader_charge_e": -1.23}, "notes_on_the_results": {"doubts": ["In r²SCAN and PBEsol and LAK this cell or the clean one lacks the second, refined self-consistent run, so their difference is less sure."]}}, {"guests_per_nm2": 4.75, "guests'_spacing_along_their_rows_and_between_those_A": [4.5, 4.7], "doubts": ["Some of these results are doubtful; see the notes after them."], "results": {"r²SCAN": {"specific_resistance_fOhm_m2": 1.09, "conductance_per_fOhm_m2": 0.5256, "perfect_crystal's_ballistic_conductance_per_fOhm_m2": 1.23, "percent_of_channels_reflected": 57.3, "program's_estimate_of_the_k_sum's_error_in_the_conductance_percent": 0.8}, "PBEsol": {"specific_resistance_fOhm_m2": 1.05, "conductance_per_fOhm_m2": 0.5438, "perfect_crystal's_ballistic_conductance_per_fOhm_m2": 1.27, "percent_of_channels_reflected": 57.0, "program's_estimate_of_the_k_sum's_error_in_the_conductance_percent": 0.8}, "LAK": {"specific_resistance_fOhm_m2": 1.15, "conductance_per_fOhm_m2": 0.502, "perfect_crystal's_ballistic_conductance_per_fOhm_m2": 1.19, "percent_of_channels_reflected": 57.6, "program's_estimate_of_the_k_sum's_error_in_the_conductance_percent": 0.7}}, "clean_boundary's_specific_resistance_fOhm_m2": {"r²SCAN": 0.891, "PBEsol": 0.839, "LAK": 0.959}, "added_resistance_fOhm_m2": {"r²SCAN": 0.199, "PBEsol": 0.209, "LAK": 0.19}, "added_as_percent_of_the_clean": {"r²SCAN": 22, "PBEsol": 25, "LAK": 20}, "agreement": "All 3 methods with a value have it raise the resistance, by 20% to 25%.", "in_r²SCAN": {"guest's_neighbours_within_1.25_times_its_shortest_bonds_A": {"Mo": [2.07, 2.1, 2.11, 2.12, 2.16]}, "widening_over_the_clean_boundary_A": 0.26, "grains'_slide_from_the_start_A": 0.17, "largest_change_in_a_distance_under_3.5_A_from_the_start_A": 0.16, "guest's_Bader_charge_e": -1.23}, "notes_on_the_results": {"doubts": ["In r²SCAN and PBEsol and LAK this cell or the clean one lacks the second, refined self-consistent run, so their difference is less sure."]}}], "the_boundary": {"about": "In r²SCAN, for the clean boundary in the periodic bicrystal. A bond joins atoms within 3.8 Å. An atom is disturbed if its neighbours lie, as a root mean square, over a tenth of the shortest bond from their places in either grain.", "lattice_constants_A": [3.151, 3.151, 3.151], "energy_J_m2": 2.092, "excess_volume_A3_per_A2": 0.28, "repeat's_area_A2": 21.1, "the_boundary's_plane_is": "no mirror or glide plane", "disturbed_atoms_per_nm2": 28.5, "net_bonds_missing_per_nm2": 14.2, "shortest_distances_A": {"bicrystal": {"Mo–Mo": 2.55}, "bulk": {"Mo–Mo": 2.73}}}, "structure_at_4.75_guests_per_nm2": {"guest's_place_among_the_atoms_between_counted_from_0": 14, "repeat_in_the_plane_A": [[4.4559, 0.0, 0.0], [-2.2279, 4.7262, 0.0]], "lower_crystal": {"fills_the_heights_below_A": 3.953, "vectors_A": [[-4.4559, 0.0, 0.0], [-2.2279, -4.7262, 0.0], [2.2279, 2.1005, 0.7426]], "atoms_A": [["Mo", -1.121, 3.739, 6.552]]}, "atoms_between_A": [["Mo", 3.335, 2.16, 4.319], ["Mo", 1.107, 4.258, 5.057], ["Mo", 1.106, 1.631, 5.812], ["Mo", -1.121, 3.733, 6.548], ["Mo", 3.334, 1.1, 7.296], ["Mo", 1.108, 3.204, 8.026], ["Mo", 1.105, 0.57, 8.795], ["Mo", -1.122, 2.684, 9.507], ["Mo", 3.34, 0.052, 10.267], ["Mo", 1.106, 2.168, 11.004], ["Mo", -1.111, 4.219, 11.77], ["Mo", 3.326, 1.599, 12.413], ["Mo", 1.118, 3.739, 13.281], ["Mo", 1.159, 1.091, 13.865], ["O", 0.286, 2.673, 14.967], ["Mo", 3.339, 1.188, 15.305], ["Mo", -1.064, 3.945, 15.962], ["Mo", 1.185, 1.891, 16.711], ["Mo", 1.167, 4.518, 17.486], ["Mo", -1.084, 2.425, 18.199], ["Mo", 1.155, 0.313, 18.955], ["Mo", 1.147, 2.924, 19.693], ["Mo", 3.375, 0.825, 20.426], ["Mo", -1.084, 3.45, 21.174], ["Mo", 1.145, 1.354, 21.92], ["Mo", 1.145, 3.979, 22.663], ["Mo", 3.372, 1.881, 23.404]], "upper_crystal": {"fills_the_heights_above_A": 23.773, "vectors_A": [[4.4559, 0.0, 0.0], [2.2279, 4.7262, 0.0], [-2.2279, -2.1005, 0.7426]], "atoms_A": [["Mo", 3.373, 0.833, 20.431]]}}, "run_times": ["r²SCAN relaxation between two leads, in our DFT code, 2 runs (44 to 45 atoms): 60 to 212 s each on 16 vCPUs (AMD EPYC, Intel Xeon).", "r²SCAN relaxation of a bicrystal and its third vector, in our DFT code (145 atoms): 291 s on 32 vCPUs (AMD EPYC).", "r²SCAN relaxation of a bicrystal and its third vector, in our DFT code (144 atoms): 22 s on one H200.", "r²SCAN relaxation between two leads, in our DFT code, 2 runs (89 to 177 atoms): 242 to 965 s each on 32 vCPUs (Intel Xeon).", "r²SCAN transmission in our DFT code, in which at least one calculation stopped for want of memory (265 atoms): 598 s on 32 vCPUs (AMD EPYC).", "r²SCAN transmission in our DFT code (265 atoms): 571 s on one H100.", "PBEsol transmission in our DFT code, 2 runs (133 to 265 atoms): 2,191 to 25,477 s each on 32 vCPUs (AMD EPYC, Intel Xeon).", "LAK transmission in our DFT code, in which at least one calculation stopped for want of memory (265 atoms): 658 s on 32 vCPUs (AMD EPYC).", "LAK transmission in our DFT code (265 atoms): 591 s on one H100.", "r²SCAN transmission in our DFT code, 2 runs (66 to 67 atoms): 613 to 2,714 s each on 16 vCPUs (AMD EPYC, Intel Xeon).", "PBEsol transmission in our DFT code, 2 runs (66 to 67 atoms): 1,175 to 1,598 s each on 16 vCPUs (Intel Xeon).", "LAK transmission in our DFT code, 2 runs (66 to 67 atoms): 818 to 2,332 s each on 16 vCPUs (AMD EPYC, Intel Xeon).", "r²SCAN relaxation of a bicrystal and its third vector, in our DFT code, 4 runs (36 to 73 atoms): 48 to 240 s each on 16 vCPUs (AMD EPYC, Intel Xeon).", "r²SCAN transmission in our DFT code (133 atoms): 1,914 s on 32 vCPUs (AMD EPYC).", "LAK transmission in our DFT code (133 atoms): 1,839 s on 32 vCPUs (AMD EPYC)."]}